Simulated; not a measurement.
{"formula": "WSe2", "space_group": "P6_3/mmc", "property": "point defect", "of": {"defect": "Se vacancy"}, "method": {"name": "r²SCAN+rVV10 supercell at one k-point, searched from several starting structures in PBEsol, corrected for its size, and set against HSE06's band edges, with the energies of the states that are stable or nearly so from a larger supercell of 114 atoms", "program": "VASP 6.6.1, with our DFT code for the band edges and the permittivity, and pydefect 0.10.1 for the correction", "known_error": "Seven anion vacancies' levels were 0.6 eV from measured ones on average; formation energies were 0.5 eV off for Schottky and Frenkel pairs, nearly all in halides, and a like calculation of neutral oxygen vacancies was 0.8 eV off; those tests had no larger supercell."}, "notes": ["Charges from +2 to −2 were calculated, in a supercell of 54 atoms whose images lie 9.9 Å apart. There, at one mean-value k-point, away from Γ, VASP relaxed nine defect structures with PBEsol, and then, with r²SCAN+rVV10, the best at each charge that the defect held. A relaxation stops, often at its first step in the second functional, once it is predicted to gain under 4 meV more in the first or 8 meV in the second, and that gain is counted. One that runs out of steps may have up to 50 meV left. The size correction (after Kumagai and Oba) uses a static permittivity of 6.4 to 14.6 by axis.", "The remaining notes are on the crystal's structure and ground state.", "The gap in r²SCAN+rVV10 is typically 20 to 30% too narrow, by our tests."], "caution": "Some of these results are doubtful; see the notes after them.", "structure": {"cell": {"a": 3.3, "c": 13.149}, "sites": [["W", "2c", "1/3", "2/3", 0.25], ["Se", "4f", "1/3", "2/3", 0.6233]], "relaxed_in": "r²SCAN+rVV10", "starting_structure": "a measured one from the Crystallography Open Database"}, "values": {"host_band_gap_eV": 1.5, "stable_charges": [0, -1], "transition_levels": [{"charges": "0/-1", "above_valence_band_eV": 1.16, "below_conduction_band_eV": 0.34}], "formation_energy_with_fermi_level_at_valence_band_top_eV": {"0": 2.16, "-1": 3.32, "-2": 5.01}, "formation_energy_with_fermi_level_in_mid_gap_eV": 2.16, "growth_for_these_energies": {"favours_the_defect": "most", "chemical_potentials_from_elements_at_0_K_eV": {"Se": -0.92}, "in_equilibrium_with": ["elemental W"]}, "opposite_growth": {"chemical_potentials_from_elements_at_0_K_eV": {"Se": 0.0}, "in_equilibrium_with": ["elemental Se"], "adds_to_formation_energy_eV": 0.92}, "unpaired_electrons": {"0": 0, "-1": 1}, "capture_of_a_carrier": {"charge_before": -1, "captures": "hole", "zero_phonon_line_eV": 1.16, "relaxation_energy_eV": 0.12, "mean_phonon_energy_meV": 17, "huang_rhys_factor": 6.7, "classical_barrier_to_nonradiative_capture_eV": 2.36, "emission_peak_if_radiative_eV": 1.05, "emission_width_at_300_K_eV": 0.19}}, "ground_state": {"method": "r²SCAN+rVV10", "program": "our DFT code", "energy_above_hull_meV_per_atom": 0, "magnetic_order": "none"}, "notes_on_the_results": {"notes": ["Aligned by the mean electrostatic potential, HSE06's valence-band top lies 0.18 eV below r²SCAN+rVV10's, and its conduction-band bottom 0.20 eV above r²SCAN+rVV10's, whose gap is 1.12 eV with the supercell's settings. These values leave out spin–orbit coupling, which narrows the ground state's gap by 0.08 eV. Unless it is said below, a deep level stays put while those edges move, so its depth changes by that edge's shift.", "With r²SCAN+rVV10, VASP also relaxed the states that are stable or nearly so in a larger supercell, of 114 atoms whose images lie 14.4 Å apart, and corrected them likewise. That changed their energies by −0.11 eV at 0, −0.16 eV at −1 and −0.22 eV at −2. The results include those changes, while the structures, the relaxation that follows a capture and any other state's energy are the first cell's. Counting from the valence-band top, the first cell alone gave (0/−1) at 1.21 eV. A still larger cell might move the formation energy by up to as much again, either way.", "At a charge of 0, its 3 nearest W (at first 2.53 Å away) move about 0.05 Å inwards. At a charge of −1, with one unpaired electron and 54% of the atoms' spin on one W, its 3 nearest W (at first 2.53 Å away) move about 0.05 Å inwards.", "At a charge of −1 the defect can capture a hole from the valence-band top, which frees 1.16 eV. The atoms then move, by 2.3 amu^½ Å in mass-weighted distance, and give 0.12 eV to phonons, so the emission peaks at 1.05 eV. By the forces that set off that motion, the phonons' mean energy is 17 meV, and so the Huang–Rhys factor is 6.7. That makes the band 0.11 eV wide at half its height in the cold, and 0.19 eV at 300 K. The two states' parabolas cross 2.4 eV up, which is the classical barrier to capture without light. Any error in HSE06's gap passes into these energies. Stiff modes rule the phonons' mean energy, so the Huang–Rhys factor is a lower bound. In our tests in GaN, this method's emission peaks were 0.15 to 0.9 eV too low."]}, "run_times": {"this_property": ["Our DFT code, r²SCAN single point, 2 runs (6 atoms): 4 s (363 k-points) and 6 s (98 k-points) on 4 vCPUs.", "Our DFT code, r²SCAN single point with band energies, 3 runs (6 atoms): from 4 s (98 k-points, bands at 27 k-points) to 15 s (243 k-points, bands at 4 k-points) on 4 vCPUs, summing to 28 s.", "Our DFT code, HSE06 single point with band energies (6 atoms, 128 k-points, bands at 3 k-points): 21 s on 16 vCPUs (AMD EPYC).", "Our DFT code, r²SCAN DFPT Γ-point phonons, permittivity and Born charges with their ground state (6 atoms, 128 k-points, 128-point k-mesh for the density and further k-points of its own for the field's response): 44 s on 4 vCPUs (AMD EPYC 9R45).", "pydefect, finite-size charge corrections, 12 runs: 2 s each on 4 vCPUs (Intel Xeon), summing to 24 s.", "Its runs, timed or not, include those on the perfect crystal, and any on an element, but not those behind its hull of competing phases."]}}